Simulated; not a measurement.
{"formula": "Sr2CuAs2", "space_group": "C2/m", "property": "relaxed structure and formation energy", "method": {"name": "r²SCAN+rVV10", "program": "dft"}, "notes": ["A learned potential took the relaxation's first steps, and DFT finished it. No distortion of lower symmetry was looked for, except any that an order of spins or orbitals brings, so the crystal may be unstable against one.", "The hull is built from a list of measured and predicted phases of these elements, in the same method. Most of those were relaxed by a learned potential and then loosely by DFT, which in a few left the potential's cell as it was.", "In our tests the cohesive energies of 22 transition metals missed by 0.4 eV per atom on average, and a compound carries its elements' errors in proportion.", "A label such as Sr1 counts that element's sites, in the structure's order.", "The formation energy is relative to fcc Sr (ferromagnetic in r²SCAN+rVV10, unlike the real metal; the moments lower that metal by about 8 meV per Sr atom), fcc Cu and grey As.", "Our list of phases has no other structure of this formula, so none was compared."], "caution": "Some of these results are doubtful; see the notes after them.", "values": {"formation_energy_eV_per_atom": -1.026, "energy_above_hull_meV_per_atom": 62, "cohesive_energy_eV_per_atom": 3.85, "band_gap_eV": 0.0, "states_at_fermi_level_per_eV_per_atom": 0.04, "unenhanced_sommerfeld_coefficient_mJ_per_K2_per_mol_of_atoms": 0.09, "density_g_per_cm3": 5.24, "volume_Å3_per_atom": 24.65, "magnetic_order": "none", "dimensions_of_bonding": 3, "is_polar": false, "nearest_neighbours_Å": {"Cu–As": 2.39, "Sr–As": 3.16}, "neighbours": {"Sr1": "6 As (1 at 3.16, 3 at 3.24 and 2 at 3.37 Å), 1 Sr at 3.29 Å and 2 Cu at 3.31 Å [distorted SrAs₆ trigonal prism]", "Sr2": "7 As at 3.16 to 3.35 Å and 4 Cu (1 at 3.23, 2 at 3.28 and 1 at 3.30 Å)", "Cu": "3 As (1 at 2.39 and 2 at 2.40 Å) [CuAs₃ trigonal plane]", "As1": "2 Cu at 2.40 Å, 1 As at 2.54 Å and 6 Sr at 3.20 to 3.35 Å", "As2": "1 Cu at 2.39 Å and 7 Sr (3 at 3.16, 2 at 3.24 and 2 at 3.37 Å)"}, "lowest_mixture_of_other_formulas": [{"formula": "SrCuAs", "space_group": "P6_3/mmc", "share_of_atoms": 0.6, "formation_energy_eV_per_atom": -0.949, "structure_is_from": "the Materials Project"}, {"formula": "SrAs", "space_group": "P-62m", "share_of_atoms": 0.4, "formation_energy_eV_per_atom": -1.297, "structure_is_from": "the Materials Project"}], "energy_above_that_mixture_meV_per_atom": 62}, "structure": {"cell": {"a": 11.36, "b": 4.243, "c": 10.892, "beta": 110.12}, "sites": [["Sr", "4i", 0.0869, 0, 0.4065], ["Sr", "4i", 0.3059, 0, 0.856], ["Cu", "4i", 0.423, 0, 0.178], ["As", "4i", 0.046, 0, 0.9091], ["As", "4i", 0.3436, 0, 0.3543]], "relaxed_in": "r²SCAN+rVV10", "before_relaxation": {"source": "a calculated one from the Alexandria database", "space_group": "C2/m", "cell": {"a": 11.522, "b": 4.289, "c": 11.028, "beta": 110.31}, "sites": [["Sr", "4i", 0.0878, 0, 0.4059], ["Sr", "4i", 0.3052, 0, 0.8561], ["Cu", "4i", 0.4232, 0, 0.1794], ["As", "4i", 0.0455, 0, 0.9086], ["As", "4i", 0.3441, 0, 0.3553]]}}, "notes_on_the_results": {"notes": ["The states at the Fermi level are averaged over about 0.1 eV. Its bands overlap so little that this average may be what gives it most of them, so they and the Sommerfeld coefficient are only rough.", "Through its 6 As, Sr1 shares faces with 2 Sr, edges with 9 Sr and 2 Cu, and corners with 10 Sr (Sr–As–Sr 136 to 161°) and 3 Cu. Through its 7 As, Sr2 shares faces with 4 Sr, edges with 7 Sr and 4 Cu, and corners with 10 Sr and 4 Cu. Through its 3 As, Cu shares edges with 6 Sr, and corners with 7 Sr and 2 Cu (Cu–As–Cu 124°).", "No moments survive from a start with parallel spins.", "Any gap is under 0.05 eV, as the valence and conduction bands touch or nearly do.", "Its bands, in r²SCAN+rVV10, touch or overlap only slightly, and that functional can close a real gap."], "on_the_method": {"known_error": "On compounds with a large volume per atom in our tests, it missed measured formation enthalpies by 0.06 eV per atom and volumes by 1.7% on average. Its competing phases and elements may have used any of our builds. Put on one zero, their energies agreed within 0.13 meV per atom in nine of ten, but about one magnetic run in fifty ended in another state."}}, "run_times": {"relaxation_and_ground_state": ["The learned potential PET-MAD, first guess at the structure, which DFT may not use (10 atoms): 18 s on 4 vCPUs (AMD EPYC).", "r²SCAN+rVV10 single point, 2 runs (10 atoms): 14 s (144 k-points, light settings) and 15 s (48 k-points, spin-polarised) on 4 vCPUs (AMD EPYC).", "r²SCAN+rVV10 single point, 2 runs (10 atoms): 10 s (144 k-points, spin-polarised, light settings) and 13 s (400 k-points) on 16 vCPUs (AMD EPYC).", "r²SCAN+rVV10 relaxation (10 atoms, 180 k-points, 6 steps): 17 s on 16 vCPUs (AMD EPYC).", "r²SCAN+rVV10 single point with band energies, 3 runs (10 atoms, 180 k-points): from 8 s (bands at 15 k-points) to 24 s (bands at 282 k-points) on 16 vCPUs (AMD EPYC), summing to 43 s.", "Together these used 25 vCPU-minutes."]}}